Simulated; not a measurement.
{"formula": "Rb4Bi3SbSe8", "space_group": "R-3m", "property": "relaxed structure and formation energy", "method": {"name": "r²SCAN+rVV10", "program": "dft"}, "notes": ["A learned potential took the relaxation's first steps, and DFT finished it. No distortion of lower symmetry was looked for, except any that an order of spins or orbitals brings, so the crystal may be unstable against one.", "The values with spin–orbit coupling rest on a further run, with no atom moved. All the others leave it out. In our tests on four compounds of Pb, formation energies lay 0.12 eV per atom below measured enthalpies on average without the coupling, and 0.03 below with it.", "The hull is built from a list of measured and predicted phases of these elements, in the same method. Most of those were relaxed by a learned potential and then loosely by DFT, which in a few left the potential's cell as it was.", "Without spin–orbit coupling, which lowers free atoms of Tl, Pb, Bi and Po, the cohesive energy is too high.", "A label such as Rb1 counts that element's sites, in the structure's order.", "Our list of phases has no other structure of this formula, so none was compared.", "Without spin–orbit coupling, the gap in r²SCAN+rVV10 of a compound of Pb, Bi or Po can be far wider than the real one, as it is in PbTe and Bi₂Te₃.", "With spin–orbit coupling a gap in r²SCAN+rVV10 is usually too narrow, so it needn't be nearer the real one than the gap without."], "caution": "Some of these results are doubtful; see the notes after them.", "structure": {"cell": {"a": 8.522, "c": 23.898}, "sites": [["Rb", "3a", 0, 0, 0], ["Rb", "9e", 0.5, 0, 0], ["Bi", "9d", 0.5, 0, 0.5], ["Sb", "3b", 0, 0, 0.5], ["Se", "6c", 0, 0, 0.2354], ["Se", "18h", 0.1642, 0.8358, 0.568]], "relaxed_in": "r²SCAN+rVV10", "before_relaxation": {"source": "a calculated one from the Alexandria database", "space_group": "R-3m", "cell": {"a": 8.663, "c": 24.164}, "sites": [["Rb", "3a", 0, 0, 0], ["Rb", "9e", 0.5, 0, 0], ["Bi", "9d", 0.5, 0, 0.5], ["Sb", "3b", 0, 0, 0.5], ["Se", "6c", 0, 0, 0.2345], ["Se", "18h", 0.1642, 0.8358, 0.5671]]}}, "values": {"formation_energy_eV_per_atom": -0.88, "energy_above_hull_meV_per_atom": 12, "cohesive_energy_eV_per_atom": 3.09, "band_gap_eV": 1.05, "density_g_per_cm3": 5.71, "volume_Å3_per_atom": 31.31, "magnetic_order": "none", "formation_energy_with_spin_orbit_eV_per_atom": -0.82, "band_gap_with_spin_orbit_eV": 0.7, "dimensions_of_bonding": 3, "is_polar": false, "nearest_neighbours_Å": {"Sb–Se": 2.92, "Bi–Se": 2.96, "Rb–Se": 3.39}, "neighbours": {"Rb1": "6 Se at 3.43 Å [RbSe₆ octahedron, angles 78 to 102°]", "Rb2": "6 Se (4 at 3.39 and 2 at 3.40 Å) [RbSe₆ octahedron, angles 76 to 104°]", "Bi": "6 Se at 2.96 Å [BiSe₆ octahedron, angles 86 to 94°]", "Sb": "6 Se at 2.92 Å [SbSe₆ octahedron]", "Se1": "3 Bi at 2.96 Å and 3 Rb at 3.40 Å", "Se2": "1 Sb at 2.92 Å, 2 Bi at 2.96 Å and 3 Rb (2 at 3.39 and 1 at 3.43 Å)"}, "lowest_mixture_of_other_formulas": [{"formula": "RbBiSe2", "space_group": "R-3m", "share_of_atoms": 0.75, "formation_energy_eV_per_atom": -0.917, "structure_is_by_analogy": true}, {"formula": "RbSbSe2", "space_group": "P-1", "share_of_atoms": 0.25, "formation_energy_eV_per_atom": -0.819, "structure_is_from": "the Materials Project"}], "energy_above_that_mixture_meV_per_atom": 12}, "notes_on_the_results": {"notes": ["Through its 6 Se, Bi shares edges with 4 Bi and 2 Sb. Through its 6 Se, Sb shares edges with 6 Bi. That count leaves out Rb.", "The formation energy is relative to bcc Rb, rhombohedral Bi, rhombohedral Sb and trigonal Se.", "No moments survive from a start with parallel spins.", "Whether the band gap is direct is left open, since the calculated cell is nearly 4 copies of a smaller one, whose bands it folds together."], "on_the_method": {"known_error": "On compounds with a large volume per atom in our tests, it missed measured formation enthalpies by 0.06 eV per atom and volumes by 1.7% on average. Its competing phases and elements may have used any of our builds. Put on one zero, their energies agreed within 0.13 meV per atom in nine of ten, but about one magnetic run in fifty ended in another state."}}, "run_times": {"relaxation_and_ground_state": ["The learned potential PET-MAD, first guess at the structure, which DFT may not use (16 atoms): 14 s on 4 vCPUs (AMD EPYC).", "r²SCAN+rVV10 single point, 2 runs (16 atoms): 11 s (25 k-points, spin-polarised) and 11 s (16 k-points) on 4 vCPUs.", "r²SCAN+rVV10 single point (16 atoms, 108 k-points): 10 s on 16 vCPUs (Intel Xeon).", "r²SCAN+rVV10 relaxation (16 atoms, 25 k-points, 5 steps): 9 s on 16 vCPUs (Intel Xeon).", "r²SCAN+rVV10 single point with band energies, 3 runs (16 atoms, 25 k-points): from 6 s (bands at 15 k-points) to 11 s (bands at 30 k-points) on 16 vCPUs (Intel Xeon), summing to 27 s.", "r²SCAN+rVV10+SOC single point with band energies, 2 runs (16 atoms, 16 k-points): 12 s (bands at 8 k-points) and 17 s (with a search for the band edges over many further k-points) on 16 vCPUs (Intel Xeon).", "Together these used 22 vCPU-minutes."]}}